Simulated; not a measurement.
{"material": "amorphous SiO₂/largely crystalline HfO₂ with an oxide layer of 75% La and 25% Rb", "family": "dipole layers between amorphous silica and largely crystalline hafnia", "design": {"dopant": "Rb", "codopant": "La", "share": 75}, "added_cations_1e14_per_cm2": {"La": 5.44, "Rb": 1.81}, "method": "Learned potentials made this structure. NEP89 quenched the two films, and PET-MAD relaxed them, and then, with every mass set to 25 u, melted the middle of the stack at 5000 K, held it at 3200 K for 4.5 ps, cooled it to 1400 K in 9 ps and then to 100 K, and relaxed it. r²SCAN at 500 eV (PAW, Γ point, dipole correction) then relaxed it for up to 12 steps, towards 0.12 eV/Å. Atoms tagged 0 stayed where the potentials put them, and those tagged 2 moved as one body. The undoped stacks' and crystalline oxides' values were calculated beforehand in the DFT code, with the same PAW files. A threshold shift is the vacuum step of a blank, which is the same stack with a layer of HfO₂, less this stack's.", "check_against_measurements": "This method missed its check: for six elements, differences between mean shifts were 0.32 V off, where 0.25 was allowed and predicting no change gives 0.44. That supports a large change's direction, and not its size. The other quantities are unchecked. No measured shift was compared for Rb.", "limits": "There is no silicon channel, gate metal or fixed charge, and the layer was put at the interface by hand. The potentials have no explicit long-range electrostatics. PET-MAD's energies favour large dipoles more than r²SCAN's do, so it probably exaggerates differences between layers. The slab's free faces can set its gap. The melt's height is fixed by an assumed volume for each oxide, which the added thickness mostly repeats.", "note": "This is one small glass. Its step scatters from glass to glass by 0.6 to 1.2 V, depending on the layer, so only the mean of many is a prediction. A state's shares are as the DFT code divides it among the atoms, and another division would give other shares.", "zero_of_the_shifts": "The blank only adds HfO₂ to HfO₂, which should shift nothing, yet its vacuum step lies 0.26 ± 0.05 V from that of the stack with no layer, for an unknown cause. So the zero of these shifts is unsure by about that much, and those from the blank were mostly more negative than the measured ones.", "threshold_shift_of_all_cells_V": {"mean": -1.153, "standard_error": 0.085, "cells": 126, "mean_from_the_stack_with_no_layer": -0.885}, "r2SCAN": {"vacuum_step_hafnia_less_silica_eV": -1.387, "slab_gap_eV": 3.727, "highest_filled_state_shares": {"O": 0.92, "Si": 0.01, "Hf": 0.02, "La": 0.05, "Rb": 0.01}, "lowest_empty_state_shares": {"O": 0.39, "Si": 0.0, "Hf": 0.6, "La": 0.0, "Rb": 0.0}, "threshold_shift_V": 0.619, "largest_force_left_eV_per_angstrom": 0.072, "dopants": {"La": {"effective_coordination_number": 5.49, "oxygen_bond_angstrom": 2.427, "share_of_its_oxygens_on_Si": 0.46, "share_of_its_oxygens_on_Hf": 0.65}, "Rb": {"effective_coordination_number": 6.54, "oxygen_bond_angstrom": 2.966, "share_of_its_oxygens_on_Si": 0.53, "share_of_its_oxygens_on_Hf": 0.53}}, "Si_O_Si_bridges": 41, "oxygens_on_one_Si": 14, "O_O_bonds": 0}, "structure_from_the_learned_potentials": {"cell_angstrom": [10.5, 10.5, 30.0], "elements": "O Si Si O O Si Si O O Si O O O O O O Si Si O O O O O Si O O O O O Si O O Si Si Si O O O O O Si O Si O O Si O Si O O O O O O Si Si Si O Si O Si O O O O O Si Si Si O O O O O Hf O O O O O Hf O Hf O Hf O O O O Hf O O O O O Hf O Hf Hf O Hf O O Hf Hf O O O O Hf O O Hf O O Hf Hf O Hf Hf O Hf Hf O O O Hf O O O O Hf O Hf O O Hf Hf O O O O O O La O O La O O La O O O La O La O Rb O La Rb", "tags": "100010010110110111110011000011111010011100101100100110011100101100100111222212212121221211222221122221211212112212211212111111212112211222111111111111111111111111", "positions_angstrom": [[2.135, 4.696, 13.387], [0.858, 0.258, 6.834], [0.683, 7.931, 6.486], [0.767, 7.976, 8.117], [4.949, 2.531, 11.898], [5.648, 7.048, 6.741], [1.409, 3.101, 6.899], [4.432, 6.015, 12.742], [6.904, 7.275, 5.689], [2.72, 0.089, 11.031], [9.457, 7.198, 11.495], [8.52, 2.298, 8.362], [5.975, 0.251, 12.043], [7.991, 9.194, 11.865], [2.857, 6.079, 8.206], [2.912, 10.378, 12.603], [1.204, 7.269, 17.025], [5.283, 1.301, 10.95], [10.472, 9.373, 12.674], [2.071, 9.247, 10.346], [10.346, 3.455, 6.641], [1.143, 9.414, 5.952], [0.433, 3.599, 10.745], [9.552, 8.832, 11.528], [4.306, 6.373, 6.085], [8.108, 4.556, 7.14], [7.948, 8.412, 7.773], [8.141, 2.042, 5.889], [6.43, 9.3, 9.785], [7.59, 2.55, 9.645], [8.934, 4.79, 11.863], [2.308, 7.315, 13.486], [5.341, 6.634, 11.553], [8.178, 8.204, 6.153], [6.485, 9.352, 11.393], [1.36, 10.481, 8.357], [1.685, 6.778, 5.958], [1.87, 1.524, 10.832], [4.095, 0.474, 10.243], [2.333, 6.24, 11.054], [8.206, 0.493, 6.442], [6.148, 6.028, 7.889], [9.641, 3.344, 11.711], [6.993, 0.261, 7.537], [4.378, 5.187, 17.013], [2.709, 5.99, 12.672], [1.627, 2.932, 8.486], [8.802, 3.104, 6.965], [9.992, 9.298, 10.02], [5.395, 8.51, 7.47], [6.852, 3.969, 9.391], [8.533, 2.422, 10.943], [4.701, 6.206, 10.131], [9.749, 0.4, 6.956], [2.838, 5.842, 6.612], [1.778, 2.988, 10.082], [8.413, 6.064, 11.051], [5.393, 8.249, 11.922], [6.639, 9.308, 8.206], [1.596, 1.596, 6.266], [3.678, 1.025, 16.174], [2.412, 4.269, 6.326], [5.344, 7.741, 15.673], [6.363, 1.54, 9.794], [9.667, 7.594, 5.963], [8.064, 9.692, 5.448], [3.191, 5.634, 9.795], [0.899, 9.18, 9.208], [7.376, 5.182, 8.458], [8.383, 6.002, 9.433], [9.961, 2.766, 13.15], [3.054, 4.027, 10.118], [4.597, 6.62, 22.741], [4.267, 8.37, 24.552], [3.118, 10.12, 24.126], [7.076, 4.87, 24.506], [1.185, 4.921, 20.812], [9.52, 8.373, 24.549], [7.118, 10.124, 22.546], [0.872, 2.927, 18.648], [0.454, 1.371, 23.02], [9.044, 6.409, 19.59], [5.711, 4.87, 23.028], [10.188, 7.955, 17.076], [3.121, 3.12, 24.124], [1.823, 4.876, 24.502], [4.037, 2.35, 17.064], [7.124, 6.614, 22.544], [8.902, 2.008, 17.318], [6.859, 10.118, 20.389], [4.594, 3.12, 22.733], [4.593, 10.123, 22.742], [9.846, 6.624, 22.736], [1.822, 1.371, 24.492], [9.519, 4.876, 24.552], [1.72, 10.13, 20.406], [1.19, 6.94, 18.68], [8.374, 6.621, 24.129], [5.709, 1.373, 23.031], [9.517, 1.366, 24.548], [8.373, 3.122, 24.134], [8.09, 4.681, 16.187], [1.869, 3.124, 22.54], [1.898, 3.064, 20.344], [8.95, 2.59, 15.337], [7.124, 3.121, 22.548], [5.781, 1.401, 20.89], [9.845, 3.125, 22.744], [0.605, 1.46, 20.916], [5.435, 2.202, 13.829], [9.839, 10.121, 22.731], [7.078, 8.37, 24.498], [9.82, 1.628, 18.997], [1.869, 10.118, 22.539], [1.873, 6.62, 22.54], [7.242, 2.95, 20.422], [7.204, 6.758, 20.284], [4.263, 1.375, 24.552], [4.982, 4.807, 18.834], [3.121, 6.62, 24.127], [6.112, 3.01, 18.765], [4.582, 1.497, 18.854], [2.143, 6.762, 20.45], [3.685, 10.436, 17.363], [3.698, 3.441, 19.625], [0.138, 3.495, 15.736], [0.46, 4.875, 23.025], [3.814, 6.189, 19.692], [1.826, 8.373, 24.496], [5.974, 8.314, 20.928], [2.971, 8.668, 19.951], [8.372, 10.12, 24.128], [7.075, 1.375, 24.507], [9.933, 8.191, 19.101], [6.277, 6.469, 18.575], [4.266, 4.866, 24.547], [0.458, 8.374, 23.021], [5.707, 8.372, 23.028], [8.966, 3.464, 19.69], [2.992, 1.087, 19.996], [6.303, 4.876, 20.756], [8.262, 1.068, 20.201], [0.216, 10.17, 18.993], [5.764, 10.317, 18.763], [0.736, 0.818, 13.615], [2.352, 1.327, 15.32], [6.905, 6.25, 11.64], [6.036, 5.371, 15.442], [7.176, 2.82, 14.297], [4.581, 3.703, 14.61], [9.732, 4.729, 17.749], [2.477, 8.1, 16.539], [1.091, 5.806, 16.406], [9.45, 0.756, 14.923], [4.448, 8.204, 17.998], [4.856, 0.65, 15.057], [3.765, 8.729, 14.357], [0.554, 8.303, 20.892], [10.205, 6.208, 14.055], [8.076, 8.764, 19.489], [2.41, 3.945, 15.658], [7.803, 9.598, 16.188]]}, "structure_after_r2SCAN": {"cell_angstrom": [10.5, 10.5, 30.0], "elements": "O Si Si O O Si Si O O Si O O O O O O Si Si O O O O O Si O O O O O Si O O Si Si Si O O O O O Si O Si O O Si O Si O O O O O O Si Si Si O Si O Si O O O O O Si Si Si O O O O O Hf O O O O O Hf O Hf O Hf O O O O Hf O O O O O Hf O Hf Hf O Hf O O Hf Hf O O O O Hf O O Hf O O Hf Hf O Hf Hf O Hf Hf O O O Hf O O O O Hf O Hf O O Hf Hf O O O O O O La O O La O O La O O O La O La O Rb O La Rb", "tags": "100010010110110111110011000011111010011100101100100110011100101100100111222212212121221211222221122221211212112212211212111111212112211222111111111111111111111111", "positions_angstrom": [[2.105, 4.853, 13.336], [0.858, 0.258, 6.834], [0.683, 7.931, 6.486], [0.767, 7.976, 8.117], [4.952, 2.588, 11.879], [5.648, 7.048, 6.741], [1.409, 3.101, 6.899], [4.43, 6.098, 12.705], [6.904, 7.275, 5.689], [2.7, 0.169, 10.98], [9.431, 7.272, 11.456], [8.52, 2.298, 8.362], [5.902, 0.255, 12.047], [7.988, 9.289, 11.853], [2.857, 6.079, 8.206], [2.923, 10.502, 12.554], [1.393, 7.681, 16.796], [5.27, 1.343, 10.952], [10.452, 9.429, 12.67], [2.073, 9.29, 10.344], [10.346, 3.455, 6.641], [1.143, 9.414, 5.952], [0.442, 3.702, 10.707], [9.542, 8.9, 11.511], [4.306, 6.373, 6.085], [8.108, 4.556, 7.14], [7.948, 8.412, 7.773], [8.141, 2.042, 5.889], [6.426, 9.314, 9.775], [7.611, 2.564, 9.659], [8.962, 4.857, 11.879], [2.344, 7.487, 13.38], [5.352, 6.663, 11.508], [8.178, 8.204, 6.153], [6.485, 9.402, 11.373], [1.36, 10.481, 8.357], [1.685, 6.778, 5.958], [1.827, 1.58, 10.807], [4.078, 0.56, 10.197], [2.339, 6.321, 10.993], [8.206, 0.493, 6.442], [6.148, 6.028, 7.889], [9.679, 3.421, 11.693], [6.993, 0.261, 7.537], [4.525, 5.53, 16.84], [2.701, 6.128, 12.62], [1.627, 2.932, 8.486], [8.802, 3.104, 6.965], [9.989, 9.348, 10.002], [5.395, 8.51, 7.47], [6.852, 3.969, 9.391], [8.578, 2.486, 10.937], [4.718, 6.225, 10.096], [9.749, 0.4, 6.956], [2.838, 5.842, 6.612], [1.774, 3.045, 10.072], [8.423, 6.103, 11.037], [5.413, 8.273, 11.875], [6.639, 9.308, 8.206], [1.596, 1.596, 6.266], [3.646, 1.26, 16.197], [2.412, 4.269, 6.326], [5.521, 8.016, 15.501], [6.414, 1.528, 9.844], [9.667, 7.594, 5.963], [8.064, 9.692, 5.448], [3.201, 5.66, 9.78], [0.899, 9.18, 9.208], [7.376, 5.182, 8.458], [8.389, 6.005, 9.422], [10.018, 2.825, 13.117], [3.065, 4.059, 10.11], [4.816, 7.102, 22.512], [4.486, 8.851, 24.323], [3.338, 10.602, 23.897], [7.295, 5.352, 24.277], [1.376, 5.405, 20.596], [9.739, 8.855, 24.32], [7.338, 10.605, 22.317], [1.08, 3.378, 18.404], [0.674, 1.852, 22.791], [9.262, 6.894, 19.342], [5.931, 5.351, 22.798], [10.378, 8.367, 16.825], [3.341, 3.602, 23.895], [2.043, 5.357, 24.273], [4.166, 2.64, 16.914], [7.344, 7.096, 22.315], [9.011, 2.476, 17.207], [7.069, 10.585, 20.148], [4.814, 3.602, 22.504], [4.812, 10.605, 22.512], [10.065, 7.106, 22.507], [2.041, 1.852, 24.263], [9.738, 5.357, 24.324], [1.96, 10.606, 20.166], [1.465, 7.521, 18.457], [8.594, 7.102, 23.9], [5.929, 1.854, 22.802], [9.736, 1.848, 24.319], [8.592, 3.603, 23.905], [8.158, 4.982, 15.873], [2.088, 3.606, 22.311], [2.079, 3.548, 20.124], [9.023, 2.877, 15.195], [7.344, 3.603, 22.319], [5.99, 1.868, 20.666], [10.064, 3.606, 22.515], [0.79, 1.933, 20.688], [5.402, 2.325, 13.831], [10.058, 10.602, 22.502], [7.297, 8.852, 24.269], [10.036, 2.068, 18.806], [2.088, 10.599, 22.31], [2.093, 7.102, 22.31], [7.46, 3.416, 20.201], [7.43, 7.237, 20.052], [4.483, 1.857, 24.323], [5.186, 5.259, 18.646], [3.34, 7.101, 23.898], [6.304, 3.467, 18.562], [4.763, 1.952, 18.742], [2.346, 7.242, 20.243], [3.605, 10.823, 17.516], [3.877, 3.92, 19.406], [0.172, 3.893, 15.576], [0.679, 5.356, 22.796], [4.0, 6.671, 19.44], [2.045, 8.854, 24.267], [6.198, 8.788, 20.696], [3.228, 9.127, 19.881], [8.592, 10.601, 23.899], [7.294, 1.856, 24.278], [10.152, 8.674, 18.849], [6.482, 6.93, 18.365], [4.485, 5.348, 24.318], [0.678, 8.856, 22.792], [5.926, 8.853, 22.799], [9.188, 3.936, 19.506], [3.223, 1.615, 19.98], [6.518, 5.353, 20.54], [8.472, 1.54, 20.008], [0.45, 10.64, 18.755], [5.972, 10.782, 18.52], [0.758, 0.858, 13.669], [2.322, 1.59, 15.354], [6.909, 6.267, 11.624], [6.095, 5.662, 15.19], [7.195, 2.786, 14.226], [4.629, 3.91, 14.487], [9.803, 5.121, 17.488], [2.65, 8.516, 16.26], [1.275, 6.177, 16.293], [9.55, 0.994, 15.011], [4.61, 8.606, 17.846], [4.775, 0.765, 15.072], [3.913, 8.894, 14.144], [0.748, 8.789, 20.659], [10.238, 6.483, 14.01], [8.298, 9.251, 19.255], [2.471, 4.196, 15.615], [7.753, 9.913, 16.107]]}, "run_times": ["melt and quench of 2 cells with the learned potential PET-MAD, 64 runs (162 atoms): 1,971 to 5,144 s each on 4 vCPUs (AMD EPYC, Intel Xeon).", "r²SCAN relaxation, 126 runs (162 atoms): 99 to 1,410 s each on 16 vCPUs (AMD EPYC, Intel Xeon).", "HSE06 single point, 4 runs (162 atoms): 381 to 1,614 s each on 16 vCPUs (AMD EPYC, Intel Xeon)."]}